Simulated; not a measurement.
{"step": "Si3H8* → SiH3SiH2SiH2* + H*", "covered_by": "(Cp)*, 6 in the cell, or 3.6 a nm²", "abbreviations": {"Cp": "cyclopentadienyl, C5H5"}, "face": "tetragonal MoSi₂(112)", "about": "Part of a network of reactions for the thermal atomic layer deposition of MoSi2 on itself. The slab was cut from the crystal at rev-vdW-DF2's lattice (a = 3.215, c = 7.867 Å), and is 8.3 Å thick, with its lowest 57% of atoms held and Si outermost. In rev-vdW-DF2 it had the lowest surface energy of 19 endings of 9 low-index faces that aren't polar, each in its smallest cell, at chemical potentials midway between those of the film's equilibria with its two neighbouring solids. In rev-vdW-DF2's tests of this slab with Cl, CO and an adatom, a finer k-mesh than the energies' moved an energy of adsorption by up to 0.02 eV (1.8%), a wider cell (where the site was the same) by 0.03 eV (2.3%), and more held layers by 0.09 eV (7.4%), where the percentages are of those energies' mean size. Its outer atoms shift off their symmetric places, in patterns that lie within 0.02 eV a cell of one another. The film is taken to be this form of the crystal, though it may grow in another, or be amorphous.", "method": "Plane-wave PAW DFT in our DFT code. rev-vdW-DF2 made the structures and vibrations, from starts that learned potentials proposed, and r²SCAN+rVV10, optB88-vdW and RPBE are single points on those structures. optB88-vdW is close kin to rev-vdW-DF2, so their agreement shows little. RPBE has no dispersion, so it binds large fragments too weakly, to the slab and to each other. A star marks what is adsorbed. Energies are electronic, with no zero-point energy unless they say so. PET-MAD ran with D3 dispersion. The slab is Mo32Si80, with its lowest 64 atoms held, in a cell of 1.65 nm² by 30 Å, with a dipole correction. Its k-mesh is 2×2 shifted for structures and 2×2 shifted for energies, which are extrapolated from a Gaussian smearing of 0.2 eV. Each energy had a search for lower electronic states. rev-vdW-DF2's also tested for a magnet, and the other methods have spin only where it found one. In a bond or a structure the slab's atoms are marked (s) and the layer's (l), and z is from the slab's highest atom under the layer alone. Atoms count as bonded within 1.22 times the sum of their covalent radii plus 0.1 Å, and hollows of different stacking aren't told apart. Wavenumbers are with the slab held still, so by the reduced mass the stretch of a bond to one of its atoms is too low, by up to about half where that atom is much the lighter. The layer is held still too, so the stretch of a heavy atom's bond to one of its light atoms can be several times too low. The layer's copies are spectators, and whatever the equation names is added to them. Every structure has that same count, which stay whole on the slab but are arranged anew, and its energy is taken against the layer alone, as its own search arranged it, which needn't be the lowest way. What is added can squeeze the spectators into the rest of a small cell, which can cost more than on a wide face at this coverage. Only a metal atom that is added, bare or in a complex, may bond to spectators, and not if one of its ligands is their like. Any other bond to one counts as another species, and so as another step. Whether such a layer would form, or last at a process's temperature, isn't tested here. Each reactant and product is at its lowest found, in a cell of its own with the whole layer. But Si3H8* was sought by landing the free molecule, so a lower form may lie behind a barrier. A path may pass through such a form, and the values still count from the given one.", "the_layer_alone_in_rev-vdW-DF2": {"copies_by_their_bonds": {"C to 1 Si": 6}}, "search": "The learned potential PET-MAD began 18 scans and 40 guesses with the bonds half made, tried tops in 112 further arrangements of the spectators, and refined the lowest. DFT tried 2 of its lowest paths, and a lower one may exist. Moves between sites, of the spectators too, are taken to be faster than the step.", "known_errors": ["Against 15 barriers of small molecules on Ru, Rh, Ir and NiAl, derived from measurements (three are those of functionals that match molecular beams, one of them RPBE), the mean absolute error was 0.41 eV (46% of the mean size) in rev-vdW-DF2, 0.50 (55%) in r²SCAN+rVV10, 0.35 (39%) in optB88-vdW and 0.16 (18%) in RPBE. On average rev-vdW-DF2 put the 7 from the gas 0.56 eV (77%) too low, the 5 splittings on the surface 0.29 eV (31%) too low and the 3 recombinations 0.28 eV (22%) too high. In rev-vdW-DF2, 29 differences between them of over 0.2 eV (0.87 on average) were 58% off, and 86% had the right sign. So rev-vdW-DF2 missed our pass mark (0.2 eV and 25%, with differences under 50% off and 85% right in sign). RPBE met it. Trends between faces are barely tested. No measured case had a halogen, a precursor or a large ligand, or was on Mo or a silicide.", "That check is of clean faces. Among spectators only two values were checked, water's binding among O on Ru and CO's barrier to burning among O on Rh (with 0.44 of a layer, against the measured 0.5), and the mean absolute error was 0.18 eV (20% of the mean size) in rev-vdW-DF2, 0.33 (37%) in r²SCAN+rVV10, 0.18 (21%) in optB88-vdW and 0.27 (30%) in RPBE. These are too few for a pass.", "A lower arrangement may exist. A fragment that is no step's reactant has seldom had such a start.", "Of 161 random states and tops on covered faces, a search twice as long from another seed found one lower by over 0.1 eV for 29 (18%), by 1.12 eV at most, and only a higher one for 25. It found one for 1 of the 2 that had none.", "In 14 random cases with no spin in the narrower cells, VASP's r²SCAN+rVV10 gave the saddles' heights over their two ends within 0.008 eV of this program's on average (1.0% of their mean size), and 0.04 eV at worst."], "outcome": "The top is a saddle that was converged on DFT's forces, with a negative curvature along its mode. DFT relaxations from its two sides gave the structures before and after it. Those could stop at 0.05 eV/Å, so either may be a shelf and no true minimum.", "top_above_the_reactants_eV": {"covered": {"rev-vdW-DF2": 1.09, "r²SCAN+rVV10": 1.1, "optB88-vdW": 1.18, "RPBE": 1.74, "range": "0.65 eV, 51% of their mean size (0.09 eV without RPBE)"}, "clean": {"rev-vdW-DF2": 0.3, "r²SCAN+rVV10": 0.32, "optB88-vdW": 0.39, "RPBE": 0.46}}, "top_above_the_free_molecule_eV": {"covered": {"rev-vdW-DF2": 0.68, "r²SCAN+rVV10": 0.67, "optB88-vdW": 0.61, "RPBE": 2.1, "range": "1.49 eV, 147% of their mean size (0.07 eV without RPBE)", "signs": "agree"}, "clean": {"rev-vdW-DF2": -0.24, "r²SCAN+rVV10": -0.21, "optB88-vdW": -0.25, "RPBE": 0.74}}, "top_above_the_products_eV": {"covered": {"rev-vdW-DF2": 1.13, "r²SCAN+rVV10": 1.22, "optB88-vdW": 1.16, "RPBE": 1.15, "range": "0.09 eV, 8% of their mean size (0.09 eV without RPBE)"}, "clean": {"rev-vdW-DF2": 1.46, "r²SCAN+rVV10": 1.65, "optB88-vdW": 1.53, "RPBE": 1.6}}, "reaction_energy_eV": {"covered": {"rev-vdW-DF2": -0.04, "r²SCAN+rVV10": -0.12, "optB88-vdW": 0.02, "RPBE": 0.59, "range": "0.71 eV, 369% of their mean size (0.14 eV without RPBE)", "signs": "differ, but only by RPBE's"}, "clean": {"rev-vdW-DF2": -1.16, "r²SCAN+rVV10": -1.33, "optB88-vdW": -1.14, "RPBE": -1.14}}, "rise_of_the_top_from_the_clean_face_eV": {"rev-vdW-DF2": 0.92, "r²SCAN+rVV10": 0.88, "optB88-vdW": 0.86, "RPBE": 1.36, "range": "0.50 eV, 50% of their mean size (0.06 eV without RPBE)", "signs": "agree"}, "rates": {"about": "By transition-state theory, at kT/h over the highest in free energy of the top and the two sides, with no tunnelling, diffusion or count of equivalent paths. Where two fragments meet, a constant is per site, and is to be multiplied by both coverages. The adsorbate's atoms vibrate harmonically on a rigid slab, with imaginary modes and those under 50 cm⁻¹ raised to that, which understates the entropy of what is loosely bound. They leave out the layer's own vibrations and the entropy of its arrangements.", "°C": [200, 300, 400], "forward": {"rev-vdW-DF2_zero_point_change_to_the_top_eV": -0.11, "rev-vdW-DF2_prefactor_over_the_top_at_300_°C_per_s": "5.1e+11", "log10_rate_constant_per_s": {"rev-vdW-DF2": [1.2, 3.1, 4.4], "r²SCAN+rVV10": [1.1, 3.0, 4.3], "optB88-vdW": [0.3, 2.3, 3.7], "RPBE": [-5.7, -2.6, -0.5], "range": [6.9, 5.7, 4.9], "range_without_RPBE": [0.9, 0.8, 0.7]}}, "backward": {"rev-vdW-DF2_zero_point_change_to_the_top_eV": -0.08, "rev-vdW-DF2_prefactor_over_the_top_at_300_°C_per_s": "7.7e+12", "log10_rate_constant_per_s": {"rev-vdW-DF2": [1.6, 3.6, 5.0], "r²SCAN+rVV10": [0.7, 2.9, 4.4], "optB88-vdW": [1.3, 3.4, 4.8], "RPBE": [1.4, 3.5, 4.9], "range": [0.9, 0.7, 0.6], "range_without_RPBE": [0.9, 0.7, 0.6]}}, "from_the_gas": {"about": "Of an ideal gas that is trapped at every collision, and then either leaves or takes this step, on 15 sites a nm². It assumes a free way to where the path begins, which may be a ready hole in the layer, so the real chance may be orders of magnitude lower.", "collisions_per_site_and_s_at_10_Pa": [8400.0, 7600.0, 7000.0], "log10_chance_per_collision_if_the_way_in_is_free": {"rev-vdW-DF2": [-11.9, -10.6, -9.7], "r²SCAN+rVV10": [-11.9, -10.6, -9.6], "optB88-vdW": [-11.2, -10.0, -9.2], "RPBE": [-27.1, -23.1, -20.3], "range": [15.9, 13.1, 11.1], "range_without_RPBE": [0.7, 0.6, 0.5]}}}, "in_rev-vdW-DF2": {"apart": {"Si3H8*": "it lies clear of the slab", "H*": "H to 1 Mo", "SiH3SiH2SiH2*": "Si to 1 Si"}, "along_the_path": {"before": {"eV_against_the_top_on_the_structures_mesh": -0.74, "parting_Si1–H3_Å": 1.51, "bonded": "no bond to the slab"}, "top": {"eV_against_the_top_on_the_structures_mesh": 0.0, "parting_Si1–H3_Å": 1.75, "bonded": "Si to 1 Si"}, "after": {"eV_against_the_top_on_the_structures_mesh": -0.72, "parting_Si1–H3_Å": 2.96, "bonded": "Si to 1 Si; H to 1 Si"}}, "at_the_top": {"bonds_to_the_slab_Å": {"Si1–Si(s)": [2.61]}, "own_bonds_Å": {"Si1–H2": 1.5, "Si1–H3": 1.75, "Si1–H4": 1.51, "Si1–Si5": 2.38, "Si5–H6": 1.49, "Si5–H7": 1.5, "Si5–Si8": 2.35, "Si8–H9": 1.5, "Si8–H10": 1.5, "Si8–H11": 1.49}, "bader_charge_e": -0.17, "bader_charges_e": {"Si1": 1.5, "Si5": 1.3, "Si8": 1.9}, "work_function_eV": {"the_layer_alone": 4.54, "with_it": 4.6}, "wavenumbers_cm-1": "598i 54 62 84 96 117 128 162 252 338 388 407 429 469 485 595 634 669 715 770 803 848 894 916 921 935 2062 2078 2133 2141 2149 2154 2161", "to_the_nearest_spectators_Å": ["H11–H(l) 2.57", "H2–C(l) 2.68", "Si1–H(l) 2.85"], "structure_Å": "Si1 0.00 0.00 2.07; H2 0.03 -1.45 1.68; H3 1.31 0.29 0.95; H4 -1.47 0.28 2.24; Si5 0.77 0.24 4.31; H6 1.62 -0.91 4.74; H7 1.54 1.50 4.53; Si8 -1.17 0.30 5.63; H9 -0.84 0.26 7.09; H10 -2.04 -0.87 5.33; H11 -1.95 1.54 5.35; Si(s) 0.03 1.44 -0.11; H(l) -4.07 2.25 4.08; C(l) -0.99 -3.40 3.21; H(l) -0.26 2.67 3.04"}}, "notes": ["Some of the clean face's values are from a cell of another width.", "The two faces' tops are bound in unlike ways, so their difference includes a change of path.", "In RPBE the reactant lies above the free molecule at this structure, so barriers and rates from that state mean little there."], "run_times": ["a search for a fragment's layers with the learned potential PET-MAD (212 atoms): 7,600 s on 16 vCPUs (AMD EPYC).", "anneals by molecular dynamics, and relaxations with a learned potential, and not DFT (172 atoms): 122 s on one shared H100.", "relaxations with a learned potential, and not DFT (172 atoms): 3 s on one shared H100.", "rev-vdW-DF2 relaxation of a slab in our DFT code, 5 runs (172 atoms): 415 to 617 s each on 16 vCPUs (AMD EPYC, Intel Xeon).", "rev-vdW-DF2 single point on a slab in our DFT code, with a search for lower electronic states, 4 runs (172 to 183 atoms): 52 to 389 s each on 16 vCPUs (AMD EPYC).", "a search for a fragment's poses with the learned potential PET-MAD (123 atoms): 617 s on 16 vCPUs (AMD EPYC).", "a search for a step's saddles with the learned potential PET-MAD, 2 runs (123 to 183 atoms): 1,895 to 4,372 s each on 16 vCPUs (AMD EPYC).", "a search for a fragment's poses among spectators with the learned potential PET-MAD (183 atoms): 1,495 s on 16 vCPUs (Intel Xeon).", "rev-vdW-DF2 search for a saddle and its ends in our DFT code, with the learned potential PET-MAD choosing the steps (183 atoms): 989 s on 16 vCPUs (AMD EPYC).", "r²SCAN+rVV10 single point on a slab in our DFT code, with a search for lower electronic states, 2 runs (172 to 183 atoms): 218 to 219 s each on 16 vCPUs (Intel Xeon).", "optB88-vdW single point on a slab in our DFT code, with a search for lower electronic states, 2 runs (172 to 183 atoms): 43 to 80 s each on 16 vCPUs (AMD EPYC, Intel Xeon).", "RPBE single point on a slab in our DFT code, with a search for lower electronic states, 2 runs (172 to 183 atoms): 68 to 71 s each on 16 vCPUs (Intel Xeon).", "rev-vdW-DF2 force constants of an adsorbate by finite differences in our DFT code, 2 runs (183 atoms): 569 to 1,149 s each on 16 vCPUs (AMD EPYC, Intel Xeon)."]}